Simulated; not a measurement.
{"formula": "Cs2KMnCl6", "space_group": "I4/mmm", "property": "magnetic ordering temperature, exchange couplings and magnons", "method": {"name": "r²SCAN+U+rVV10 (U = 1.7 eV on Mn) fit to collinear orders' energies, with a classical Monte Carlo", "program": "The DFT code and UppASD 6.0.2", "known_error": "On oxides and fluorides with a U it was mostly too low, and came within a quarter of the measured ordering temperature for 7 of 9 in our first test but only 1 of 11 in a second, where it gave 0.1 to 2 times the measured one, and it was far too high for a ferromagnetic iodide."}, "notes": ["These values belong to the calculated collinear order, which may well not be the real one, and another order would have others.", "The couplings are from the energies of collinear orders, with the relaxed crystal held. 10 runs were made, in cells of up to 40 atoms. The k-meshes have 60 to 108 points.", "The Curie–Weiss temperature is much rougher than an ordering temperature, and can have the wrong sign where couplings compete.", "A coupling's neighbours are the number of such pairs that an atom of its first site has, on average.", "With the same couplings, quantum spins S would have mean-field and Curie–Weiss temperatures (S + 1)/S times as large as these classical ones.", "With a U the couplings and magnons may still be too strong. Classical spins order too low, which can hide that in the temperature.", "The remaining notes are on the crystal's structure and ground state.", "In our tests on five chlorides and bromides, the gap in r²SCAN with a U was up to 1.5 eV too narrow.", "r²SCAN+U+rVV10 can choose the wrong magnetic order, or give one to a crystal that really has none."], "caution": "The crystal's structure or ground state is in some doubt; see the notes after the results.", "structure": {"cell": {"a": 7.406, "c": 10.983}, "sites": [["Cs", "4d", 0, 0.5, 0.25], ["K", "2a", 0, 0, 0], ["Mn", "2b", 0, 0, 0.5], ["Cl", "4e", 0, 0, 0.2661], ["Cl", "8h", 0.2795, 0.2795, 0]], "relaxed_in": "r²SCAN+U+rVV10 (U = 1.7 eV on Mn)", "starting_structure": "a calculated one from the Open Quantum Materials Database"}, "values": {"curie_temperature_K": 4.0, "mean_field_temperature_K": 5.5, "curie_weiss_temperature_K": 5.5, "model_keeps_the_order": true, "magnon_bandwidth_meV": 1.7, "spin_wave_stiffness_meV_Å2": 6.0, "exchange_stiffness_pJ_per_m": 0.03, "mean_spins_with_what_they_induce_μB": {"Mn": 4.0}, "chief_couplings": [{"pair": "Mn–Mn", "distance_Å": 7.41, "neighbours": 4, "J_meV": -0.1}, {"pair": "Mn–Mn", "distance_Å": 7.59, "neighbours": 8, "J_meV": 0.22}, {"pair": "Mn–Mn", "distance_Å": 10.47, "neighbours": 4, "J_meV": 0.01}]}, "ground_state": {"method": "r²SCAN+U+rVV10", "program": "dft", "energy_above_hull_meV_per_atom": 13, "magnetic_order": "ferromagnetic", "kind_of_order_is_decided_in_this_method": false}, "notes_on_the_results": {"notes": ["They are fitted to E = −Σ J e·e over pairs of unit vectors, so a positive J favours parallel spins. There are 3 couplings, out to 10.5 Å, which take in those of longer bonds. The fit misses the energies by 0.00 meV per spin, where those energies span 1.8 meV per spin.", "All of one atom's couplings add up to: Mn +1.41 meV.", "In the model this order is stable against every small turn, so no spiral, canting or other order lies lower.", "The magnons are from linear spin-wave theory without anisotropy. Their stiffness is the geometric mean of three principal values that run from 4.1 to 13 meV Å².", "The remaining notes are on the crystal's structure and ground state.", "The magnetic order is undecided, since the lowest states are too close to rank with confidence. The spins lie 7.4 Å or more apart and hardly couple, so they would be paramagnetic at all but the lowest temperatures.", "The gap depends on the order: in r²SCAN+U+rVV10 and on the same k-points, another state, with opposed spins and no net moment, has a gap that is 0.11 eV wider."]}, "run_times": {"this_property": ["r²SCAN+U+rVV10 single point, 10 runs (spin-polarised): from 43 s (20 atoms, 100 k-points) to 2.4 min (40 atoms, 60 k-points) on 16 vCPUs (Intel Xeon), summing to 12 min.", "UppASD, classical Heisenberg Monte Carlo temperature scan with the model's ground state and spin waves (1 spin and 8 couplings per cell, supercells of some thousands of spins): 41 s on 16 vCPUs (AMD EPYC).", "Together these used 3.3 vCPU-hours."]}}